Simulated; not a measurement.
{"material": "amorphous Ca₀.₈Ti₀.₂O₁.₂ on 4H-SiC", "family": "amorphous insulators on GaN and silicon carbide", "design": {"channel": "4H-SiC", "host": "Ca", "guest": "Ti", "share": 0.2, "nitrogen": 0}, "what": "one periodic stack of amorphous Ca₀.₈Ti₀.₂O₁.₂ and 4H-SiC(0001), with two interfaces", "formula": "Ca36Ti9C120H24O66Si120", "method": "Quenched from the melt with the learned potential PET-MAD, and partly relaxed in r²SCAN with the channel's inner planes held. The barriers use this stack's line-up, HSE06 edges for the channel, and dielectric-dependent PBE0 edges for the vibrating glass. The channel is two mirrored halves, whose backs are capped with hydrogen and face each other across a gap.", "check_against_measurements": {"summary": "Barriers for holes were compared with 18 photoemission values from three groups, mostly of simple oxides on GaN. A change of insulator within one group's values was 0.63 eV off, against 1.03 eV for predicting no change, but among the metal oxides alone it was hardly better than predicting no change. Barriers for electrons failed the same check (1.6 eV off, no better than no change), and oxynitrides, the interface's own dipole and the other properties are unchecked.", "properties": {"barrier for holes": {"bar": "missed, with an error in a change of 0.63 eV, where 0.5 was allowed and predicting no change gives 1.03", "least_change_taken_as_resolved": "0.65 eV"}}, "failed": {"barrier for electrons": "an error in a change of 1.63 eV, against a bar of 0.50 and 1.60 for predicting no change"}}, "known_limit": "Against 12 measured cases on GaN and SiC, ten of this method's conduction edges were within about 0.8 eV, as often high as low. MgO's was about 3 eV too low, and that of an oxide of Al and Ti 1.5 eV too high. So a change in the barrier for electrons between insulators was no better than predicting none.", "caveats": ["By our own rule, a cell is partly crystallised if its cations' strongest Bragg peak is over half a perfect crystal's. Glassy ones have 0.15 to 0.4 of it, and some lie between.", "The hybrid's gaps of these glasses can miss those of real films by about 2 eV either way. Silica's is 9.9 eV against a measured 8.9 (Afanas'ev and Stesmans, 2000), and MgO's barriers on GaN are 2.3 eV for holes and 0.1 for electrons, against a measured 1.2 and 2.8 (Supardan and colleagues, 2019)."], "quench_ps": 13.8, "partly_crystallised": false, "strongest_bragg_peak_of_the_cations": 0.41, "barriers_ev": {"electrons": -0.477, "holes": 2.735}, "r2scan_gap_at_one_k_point_ev": 1.55, "largest_force_left_ev_angstrom": 0.205, "structure_from_learned_potential": {"lattice_angstrom": [[9.228, 5.328, 0.0], [-9.228, 5.328, 0.0], [0.0, 0.0, 48.221]], "sites_fractional": [["Si", 0.9965, 0.4989, 0.5694], ["Si", 0.1644, 0.8388, 0.5699], ["Si", 0.9957, 0.0098, 0.5692], ["Si", 0.1694, 0.3348, 0.5683], ["Si", 0.335, 0.6654, 0.5705], ["Si", 0.3259, 0.1666, 0.5691], ["Si", 0.5047, 0.5034, 0.5697], ["Si", 0.6627, 0.8367, 0.5695], ["Si", 0.4933, 0.0001, 0.5702], ["Si", 0.6645, 0.3384, 0.5683], ["Si", 0.8362, 0.6705, 0.5703], ["Si", 0.8299, 0.1672, 0.5595], ["C", 0.1653, 0.6673, 0.5572], ["C", 0.3311, 0.0018, 0.5556], ["C", 0.1635, 0.1686, 0.5545], ["C", 0.3355, 0.5017, 0.5556], ["C", 0.4966, 0.8352, 0.5562], ["C", 0.4968, 0.3336, 0.5555], ["C", 0.6691, 0.6716, 0.5562], ["C", 0.8279, 0.9997, 0.5541], ["C", 0.6624, 0.1677, 0.5556], ["C", 0.8337, 0.5027, 0.5555], ["C", 0.9986, 0.8398, 0.5564], ["C", 0.9996, 0.3346, 0.5552], ["Si", 0.1666, 0.6673, 0.5173], ["Si", 0.3325, 0.9998, 0.5167], ["Si", 0.1668, 0.1668, 0.5161], ["Si", 0.3345, 0.5005, 0.5167], ["Si", 0.4985, 0.8329, 0.5169], ["Si", 0.499, 0.3338, 0.5166], ["Si", 0.667, 0.6673, 0.5169], ["Si", 0.8325, 0.9985, 0.5151], ["Si", 0.6646, 0.1664, 0.5155], ["Si", 0.8336, 0.5015, 0.5165], ["Si", 0.9999, 0.8346, 0.517], ["Si", 0.001, 0.3345, 0.5154], ["C", 0.1667, 0.5, 0.5031], ["C", 0.3333, 0.8333, 0.5031], ["C", 0.1667, 1.0, 0.5031], ["C", 0.3333, 0.3333, 0.5031], ["C", 0.5, 0.6667, 0.5031], ["C", 0.5, 0.1667, 0.5031], ["C", 0.6667, 0.5, 0.5031], ["C", 0.8333, 0.8333, 0.5031], ["C", 0.6667, 1.0, 0.5031], ["C", 0.8333, 0.3333, 0.5031], ["C", 0.0, 0.6667, 0.5031], ["C", 0.0, 0.1667, 0.5031], ["Si", 0.1667, 0.5, 0.4639], ["Si", 0.3333, 0.8333, 0.4639], ["Si", 0.1667, 1.0, 0.4639], ["Si", 0.3333, 0.3333, 0.4639], ["Si", 0.5, 0.6667, 0.4639], ["Si", 0.5, 0.1667, 0.4639], ["Si", 0.6667, 0.5, 0.4639], ["Si", 0.8333, 0.8333, 0.4639], ["Si", 0.6667, 1.0, 0.4639], ["Si", 0.8333, 0.3333, 0.4639], ["Si", 0.0, 0.6667, 0.4639], ["Si", 0.0, 0.1667, 0.4639], ["C", 0.1667, 0.6667, 0.4508], ["C", 0.3333, 0.0, 0.4508], ["C", 0.1667, 0.1667, 0.4508], ["C", 0.3333, 0.5, 0.4508], ["C", 0.5, 0.8333, 0.4508], ["C", 0.5, 0.3333, 0.4508], ["C", 0.6667, 0.6667, 0.4508], ["C", 0.8333, 0.0, 0.4508], ["C", 0.6667, 0.1667, 0.4508], ["C", 0.8333, 0.5, 0.4508], ["C", 0.0, 0.8333, 0.4508], ["C", 0.0, 0.3333, 0.4508], ["Si", 0.1667, 0.6667, 0.4116], ["Si", 0.3333, 0.0, 0.4116], ["Si", 0.1667, 0.1667, 0.4116], ["Si", 0.3333, 0.5, 0.4116], ["Si", 0.5, 0.8333, 0.4116], ["Si", 0.5, 0.3333, 0.4116], ["Si", 0.6667, 0.6667, 0.4116], ["Si", 0.8333, 0.0, 0.4116], ["Si", 0.6667, 0.1667, 0.4116], ["Si", 0.8333, 0.5, 0.4116], ["Si", 0.0, 0.8333, 0.4116], ["Si", 0.0, 0.3333, 0.4116], ["C", 1.0, 0.5, 0.3987], ["C", 0.1667, 0.8333, 0.3987], ["C", 0.0, 0.0, 0.3987], ["C", 0.1667, 0.3333, 0.3987], ["C", 0.3333, 0.6667, 0.3987], ["C", 0.3333, 0.1667, 0.3987], ["C", 0.5, 0.5, 0.3987], ["C", 0.6667, 0.8333, 0.3987], ["C", 0.5, 1.0, 0.3987], ["C", 0.6667, 0.3333, 0.3987], ["C", 0.8333, 0.6667, 0.3987], ["C", 0.8333, 0.1667, 0.3987], ["Si", 1.0, 0.5, 0.3594], ["Si", 0.1667, 0.8333, 0.3594], ["Si", 0.0, 0.0, 0.3594], ["Si", 0.1667, 0.3333, 0.3594], ["Si", 0.3333, 0.6667, 0.3594], ["Si", 0.3333, 0.1667, 0.3594], ["Si", 0.5, 0.5, 0.3594], ["Si", 0.6667, 0.8333, 0.3594], ["Si", 0.5, 1.0, 0.3594], ["Si", 0.6667, 0.3333, 0.3594], ["Si", 0.8333, 0.6667, 0.3594], ["Si", 0.8333, 0.1667, 0.3594], ["C", 0.1667, 0.6667, 0.3464], ["C", 0.3333, 0.0, 0.3464], ["C", 0.1667, 0.1667, 0.3464], ["C", 0.3333, 0.5, 0.3464], ["C", 0.5, 0.8333, 0.3464], ["C", 0.5, 0.3333, 0.3464], ["C", 0.6667, 0.6667, 0.3464], ["C", 0.8333, 0.0, 0.3464], ["C", 0.6667, 0.1667, 0.3464], ["C", 0.8333, 0.5, 0.3464], ["C", 0.0, 0.8333, 0.3464], ["C", 0.0, 0.3333, 0.3464], ["H", 0.1667, 0.6667, 0.3242], ["H", 0.3333, 0.0, 0.3242], ["H", 0.1667, 0.1667, 0.3242], ["H", 0.3333, 0.5, 0.3242], ["H", 0.5, 0.8333, 0.3242], ["H", 0.5, 0.3333, 0.3242], ["H", 0.6667, 0.6667, 0.3242], ["H", 0.8333, 0.0, 0.3242], ["H", 0.6667, 0.1667, 0.3242], ["H", 0.8333, 0.5, 0.3242], ["H", 0.0, 0.8333, 0.3242], ["H", 0.0, 0.3333, 0.3242], ["Si", 0.9999, 0.5019, 0.0081], ["Si", 0.1697, 0.8336, 1.0], ["Si", 0.0009, 0.0051, 0.9983], ["Si", 0.1719, 0.3358, 0.9986], ["Si", 0.3347, 0.6657, 0.9995], ["Si", 0.3358, 0.1677, 0.9981], ["Si", 0.5027, 0.4998, 0.9985], ["Si", 0.6704, 0.836, 0.9993], ["Si", 0.4955, 0.9943, 0.9996], ["Si", 0.6649, 0.3324, 0.9986], ["Si", 0.8366, 0.6701, 0.9984], ["Si", 0.8337, 0.1735, 0.9986], ["C", 0.1692, 0.6676, 0.014], ["C", 0.3328, 0.0003, 0.0132], ["C", 0.1685, 0.1687, 0.0121], ["C", 0.3357, 0.5008, 0.0127], ["C", 0.5003, 0.8309, 0.013], ["C", 0.5009, 0.3339, 0.0128], ["C", 0.6693, 0.6678, 0.0123], ["C", 0.8351, 0.0056, 0.0124], ["C", 0.6646, 0.1656, 0.0123], ["C", 0.832, 0.5008, 0.0132], ["C", 0.0024, 0.8367, 0.0121], ["C", 0.0033, 0.3354, 0.0131], ["Si", 0.168, 0.6676, 0.0532], ["Si", 0.3333, 0.0008, 0.0519], ["Si", 0.1674, 0.167, 0.0514], ["Si", 0.3344, 0.5, 0.0517], ["Si", 0.5004, 0.8328, 0.0519], ["Si", 0.4997, 0.333, 0.0516], ["Si", 0.667, 0.6669, 0.0515], ["Si", 0.8334, 0.0008, 0.0515], ["Si", 0.6656, 0.1658, 0.0515], ["Si", 0.8318, 0.5001, 0.0528], ["Si", 0.0003, 0.8347, 0.0515], ["Si", 0.0006, 0.3325, 0.0528], ["C", 0.1667, 0.5, 0.0652], ["C", 0.3333, 0.8333, 0.0652], ["C", 0.1667, 1.0, 0.0652], ["C", 0.3333, 0.3333, 0.0652], ["C", 0.5, 0.6667, 0.0652], ["C", 0.5, 0.1667, 0.0652], ["C", 0.6667, 0.5, 0.0652], ["C", 0.8333, 0.8333, 0.0652], ["C", 0.6667, 1.0, 0.0652], ["C", 0.8333, 0.3333, 0.0652], ["C", 0.0, 0.6667, 0.0652], ["C", 0.0, 0.1667, 0.0652], ["Si", 0.1667, 0.5, 0.1044], ["Si", 0.3333, 0.8333, 0.1044], ["Si", 0.1667, 1.0, 0.1044], ["Si", 0.3333, 0.3333, 0.1044], ["Si", 0.5, 0.6667, 0.1044], ["Si", 0.5, 0.1667, 0.1044], ["Si", 0.6667, 0.5, 0.1044], ["Si", 0.8333, 0.8333, 0.1044], ["Si", 0.6667, 1.0, 0.1044], ["Si", 0.8333, 0.3333, 0.1044], ["Si", 0.0, 0.6667, 0.1044], ["Si", 0.0, 0.1667, 0.1044], ["C", 0.1667, 0.6667, 0.1175], ["C", 0.3333, 0.0, 0.1175], ["C", 0.1667, 0.1667, 0.1175], ["C", 0.3333, 0.5, 0.1175], ["C", 0.5, 0.8333, 0.1175], ["C", 0.5, 0.3333, 0.1175], ["C", 0.6667, 0.6667, 0.1175], ["C", 0.8333, 0.0, 0.1175], ["C", 0.6667, 0.1667, 0.1175], ["C", 0.8333, 0.5, 0.1175], ["C", 0.0, 0.8333, 0.1175], ["C", 0.0, 0.3333, 0.1175], ["Si", 0.1667, 0.6667, 0.1567], ["Si", 0.3333, 0.0, 0.1567], ["Si", 0.1667, 0.1667, 0.1567], ["Si", 0.3333, 0.5, 0.1567], ["Si", 0.5, 0.8333, 0.1567], ["Si", 0.5, 0.3333, 0.1567], ["Si", 0.6667, 0.6667, 0.1567], ["Si", 0.8333, 0.0, 0.1567], ["Si", 0.6667, 0.1667, 0.1567], ["Si", 0.8333, 0.5, 0.1567], ["Si", 0.0, 0.8333, 0.1567], ["Si", 0.0, 0.3333, 0.1567], ["C", 1.0, 0.5, 0.1696], ["C", 0.1667, 0.8333, 0.1696], ["C", 0.0, 0.0, 0.1696], ["C", 0.1667, 0.3333, 0.1696], ["C", 0.3333, 0.6667, 0.1696], ["C", 0.3333, 0.1667, 0.1696], ["C", 0.5, 0.5, 0.1696], ["C", 0.6667, 0.8333, 0.1696], ["C", 0.5, 1.0, 0.1696], ["C", 0.6667, 0.3333, 0.1696], ["C", 0.8333, 0.6667, 0.1696], ["C", 0.8333, 0.1667, 0.1696], ["Si", 1.0, 0.5, 0.2089], ["Si", 0.1667, 0.8333, 0.2089], ["Si", 0.0, 0.0, 0.2089], ["Si", 0.1667, 0.3333, 0.2089], ["Si", 0.3333, 0.6667, 0.2089], ["Si", 0.3333, 0.1667, 0.2089], ["Si", 0.5, 0.5, 0.2089], ["Si", 0.6667, 0.8333, 0.2089], ["Si", 0.5, 1.0, 0.2089], ["Si", 0.6667, 0.3333, 0.2089], ["Si", 0.8333, 0.6667, 0.2089], ["Si", 0.8333, 0.1667, 0.2089], ["C", 0.1667, 0.6667, 0.2219], ["C", 0.3333, 0.0, 0.2219], ["C", 0.1667, 0.1667, 0.2219], ["C", 0.3333, 0.5, 0.2219], ["C", 0.5, 0.8333, 0.2219], ["C", 0.5, 0.3333, 0.2219], ["C", 0.6667, 0.6667, 0.2219], ["C", 0.8333, 0.0, 0.2219], ["C", 0.6667, 0.1667, 0.2219], ["C", 0.8333, 0.5, 0.2219], ["C", 0.0, 0.8333, 0.2219], ["C", 0.0, 0.3333, 0.2219], ["H", 0.1667, 0.6667, 0.2441], ["H", 0.3333, 0.0, 0.2441], ["H", 0.1667, 0.1667, 0.2441], ["H", 0.3333, 0.5, 0.2441], ["H", 0.5, 0.8333, 0.2441], ["H", 0.5, 0.3333, 0.2441], ["H", 0.6667, 0.6667, 0.2441], ["H", 0.8333, 0.0, 0.2441], ["H", 0.6667, 0.1667, 0.2441], ["H", 0.8333, 0.5, 0.2441], ["H", 0.0, 0.8333, 0.2441], ["H", 0.0, 0.3333, 0.2441], ["Ti", 0.601, 0.5656, 0.6909], ["Ca", 0.6927, 0.5062, 0.9327], ["O", 0.6144, 0.3101, 0.9048], ["O", 0.5301, 0.6321, 0.7698], ["Ca", 0.8362, 0.203, 0.8243], ["Ca", 0.7126, 0.6623, 0.8724], ["O", 0.3242, 0.0367, 0.8019], ["O", 0.3416, 0.171, 0.9647], ["Ca", 0.9673, 0.264, 0.6257], ["Ti", 0.3471, 0.9114, 0.8241], ["O", 0.5206, 0.5362, 0.9066], ["O", 0.8962, 0.3826, 0.7081], ["Ca", 0.3402, 0.4603, 0.6298], ["O", 0.1969, 0.9533, 0.6761], ["Ca", 0.5958, 0.9372, 0.8767], ["O", 0.8137, 0.3975, 0.8334], ["O", 0.2641, 0.868, 0.744], ["Ca", 0.6979, 0.4919, 0.812], ["Ca", 0.0246, 0.8471, 0.9407], ["O", 0.0296, 0.9137, 0.7731], ["O", 0.4899, 0.5977, 0.6678], ["O", 0.8542, 0.2559, 0.7747], ["O", 0.718, 0.5282, 0.6702], ["Ca", 0.4848, 0.199, 0.628], ["O", 0.3501, 0.2689, 0.6629], ["O", 0.4986, 0.3993, 0.8407], ["Ca", 0.787, 0.7771, 0.7551], ["O", 0.5472, 0.7282, 0.8599], ["O", 0.8691, 0.8866, 0.6602], ["O", 0.107, 0.1, 0.8435], ["O", 0.7187, 0.7258, 0.7107], ["Ca", 0.6257, 0.9819, 0.6345], ["O", 0.4688, 0.4464, 0.719], ["Ca", 0.3789, 0.493, 0.8711], ["O", 0.3809, 0.7823, 0.8055], ["O", 0.5746, 0.9681, 0.6813], ["Ca", 0.3488, 0.8781, 0.6982], ["O", 0.7467, 0.9835, 0.7981], ["O", 0.6689, 0.8559, 0.6027], ["O", 0.3062, 0.1586, 0.6024], ["Ca", 0.321, 0.3209, 0.9348], ["O", 0.3404, 0.6573, 0.6043], ["Ca", 0.0138, 0.8848, 0.8215], ["O", 0.1745, 0.294, 0.8942], ["Ca", 0.826, 0.0285, 0.9408], ["O", 0.4742, 0.9725, 0.9666], ["Ca", 0.8696, 0.4517, 0.751], ["Ti", 0.0552, 0.5051, 0.6871], ["Ca", 0.274, 0.4162, 0.6939], ["O", 0.5631, 0.9983, 0.7537], ["O", 0.1631, 0.7925, 0.8402], ["O", 0.8436, 0.0085, 0.7407], ["Ca", 0.1232, 0.7762, 0.8869], ["O", 0.8497, 0.2023, 0.9654], ["O", 0.8459, 0.6659, 0.9653], ["Ca", 0.1694, 0.6722, 0.6255], ["O", 0.1629, 0.3362, 0.6015], ["O", 0.4955, 0.0151, 0.6038], ["Ca", 0.0846, 0.1336, 0.7531], ["O", 0.8451, 0.6656, 0.604], ["O", 0.5004, 0.499, 0.9648], ["O", 0.4946, 0.0272, 0.8477], ["O", 0.9909, 0.4785, 0.6034], ["O", 0.0296, 0.6278, 0.6649], ["Ca", 0.5165, 0.1529, 0.9379], ["Ca", 0.0895, 0.4788, 0.9466], ["O", 0.1751, 0.1814, 0.7118], ["Ti", 0.0829, 0.7847, 0.7589], ["O", 0.9949, 0.008, 0.9645], ["O", 0.1739, 0.8109, 0.9669], ["O", 0.7843, 0.7169, 0.8243], ["Ti", 0.7479, 0.0655, 0.7655], ["O", 0.6767, 0.8419, 0.9657], ["Ca", 0.0988, 0.9812, 0.6302], ["O", 0.6704, 0.3403, 0.9655], ["Ca", 0.3077, 0.2323, 0.8178], ["O", 0.9782, 0.0354, 0.6016], ["Ca", 0.4251, 0.104, 0.7571], ["O", 0.3225, 0.2939, 0.7712], ["O", 0.6621, 0.3367, 0.6014], ["Ca", 0.7619, 0.9392, 0.6943], ["O", 0.1715, 0.3452, 0.965], ["Ca", 0.7007, 0.7085, 0.6299], ["O", 0.4424, 0.1371, 0.7089], ["O", 0.1166, 0.4152, 0.6619], ["Ca", 0.942, 0.7597, 0.6864], ["Ca", 0.5999, 0.2739, 0.8622], ["O", 0.905, 0.7335, 0.9006], ["O", 0.8527, 0.1086, 0.8701], ["Ca", 0.8202, 0.475, 0.6323], ["Ca", 0.6757, 0.2146, 0.6889], ["O", 0.943, 0.693, 0.7338], ["Ti", 0.3243, 0.8286, 0.9369], ["O", 0.3183, 0.6609, 0.9657], ["O", 0.6375, 0.4261, 0.7655], ["Ti", 0.4849, 0.4508, 0.757], ["O", 0.5011, 0.8779, 0.9188], ["O", 0.088, 0.3569, 0.8402], ["O", 0.7537, 0.2272, 0.6463], ["O", 0.5202, 0.5108, 0.6032], ["Ca", 0.0586, 0.55, 0.8241], ["Ca", 0.5064, 0.6807, 0.9383], ["Ti", 0.2904, 0.1376, 0.6905], ["O", 0.041, 0.6311, 0.7814], ["O", 0.2736, 0.9433, 0.9182], ["O", 0.162, 0.8448, 0.6036], ["Ca", 0.5926, 0.7586, 0.8156], ["Ca", 0.3895, 0.757, 0.7604], ["O", 0.2195, 0.6031, 0.7084], ["Ti", 0.0526, 0.2089, 0.8649], ["O", 0.1932, 0.6603, 0.917]]}, "structure_after_r2scan": {"lattice_angstrom": [[9.228, 5.328, 0.0], [-9.228, 5.328, 0.0], [0.0, 0.0, 48.221]], "sites_fractional": [["Si", 0.9991, 0.498, 0.5694], ["Si", 0.1657, 0.8385, 0.5695], ["Si", 0.9978, 0.0082, 0.5694], ["Si", 0.1716, 0.3341, 0.5679], ["Si", 0.3353, 0.6671, 0.5703], ["Si", 0.3282, 0.1662, 0.5687], ["Si", 0.5057, 0.5023, 0.5695], ["Si", 0.6649, 0.8331, 0.5691], ["Si", 0.4947, 0.9987, 0.5693], ["Si", 0.666, 0.3371, 0.5679], ["Si", 0.8382, 0.6663, 0.5699], ["Si", 0.8302, 0.1661, 0.5594], ["C", 0.1664, 0.6675, 0.5571], ["C", 0.3321, 0.0011, 0.5553], ["C", 0.1649, 0.1673, 0.5546], ["C", 0.3368, 0.5028, 0.5559], ["C", 0.499, 0.8339, 0.5562], ["C", 0.4981, 0.3332, 0.5554], ["C", 0.6709, 0.6692, 0.5561], ["C", 0.8296, 0.9988, 0.5545], ["C", 0.6631, 0.1667, 0.5552], ["C", 0.8355, 0.5003, 0.5553], ["C", 0.9992, 0.8382, 0.5565], ["C", 0.0009, 0.3332, 0.5553], ["Si", 0.1666, 0.6673, 0.5171], ["Si", 0.3326, 0.9996, 0.5165], ["Si", 0.167, 0.1664, 0.5161], ["Si", 0.3348, 0.5007, 0.5167], ["Si", 0.4989, 0.8325, 0.5168], ["Si", 0.4993, 0.3337, 0.5165], ["Si", 0.6673, 0.6668, 0.5168], ["Si", 0.8327, 0.9985, 0.5151], ["Si", 0.6649, 0.1662, 0.5153], ["Si", 0.8339, 0.501, 0.5164], ["Si", 0.0001, 0.8345, 0.517], ["Si", 0.0008, 0.3339, 0.5153], ["C", 0.1667, 0.5, 0.5031], ["C", 0.3333, 0.8333, 0.5031], ["C", 0.1667, 1.0, 0.5031], ["C", 0.3333, 0.3333, 0.5031], ["C", 0.5, 0.6667, 0.5031], ["C", 0.5, 0.1667, 0.5031], ["C", 0.6667, 0.5, 0.5031], ["C", 0.8333, 0.8333, 0.5031], ["C", 0.6667, 1.0, 0.5031], ["C", 0.8333, 0.3333, 0.5031], ["C", 0.0, 0.6667, 0.5031], ["C", 0.0, 0.1667, 0.5031], ["Si", 0.1667, 0.5, 0.4639], ["Si", 0.3333, 0.8333, 0.4639], ["Si", 0.1667, 1.0, 0.4639], ["Si", 0.3333, 0.3333, 0.4639], ["Si", 0.5, 0.6667, 0.4639], ["Si", 0.5, 0.1667, 0.4639], ["Si", 0.6667, 0.5, 0.4639], ["Si", 0.8333, 0.8333, 0.4639], ["Si", 0.6667, 1.0, 0.4639], ["Si", 0.8333, 0.3333, 0.4639], ["Si", 0.0, 0.6667, 0.4639], ["Si", 0.0, 0.1667, 0.4639], ["C", 0.1667, 0.6667, 0.4508], ["C", 0.3333, 0.0, 0.4508], ["C", 0.1667, 0.1667, 0.4508], ["C", 0.3333, 0.5, 0.4508], ["C", 0.5, 0.8333, 0.4508], ["C", 0.5, 0.3333, 0.4508], ["C", 0.6667, 0.6667, 0.4508], ["C", 0.8333, 0.0, 0.4508], ["C", 0.6667, 0.1667, 0.4508], ["C", 0.8333, 0.5, 0.4508], ["C", 0.0, 0.8333, 0.4508], ["C", 0.0, 0.3333, 0.4508], ["Si", 0.1667, 0.6667, 0.4116], ["Si", 0.3333, 0.0, 0.4116], ["Si", 0.1667, 0.1667, 0.4116], ["Si", 0.3333, 0.5, 0.4116], ["Si", 0.5, 0.8333, 0.4116], ["Si", 0.5, 0.3333, 0.4116], ["Si", 0.6667, 0.6667, 0.4116], ["Si", 0.8333, 0.0, 0.4116], ["Si", 0.6667, 0.1667, 0.4116], ["Si", 0.8333, 0.5, 0.4116], ["Si", 0.0, 0.8333, 0.4116], ["Si", 0.0, 0.3333, 0.4116], ["C", 1.0, 0.5, 0.3987], ["C", 0.1667, 0.8333, 0.3987], ["C", 0.0, 0.0, 0.3987], ["C", 0.1667, 0.3333, 0.3987], ["C", 0.3333, 0.6667, 0.3987], ["C", 0.3333, 0.1667, 0.3987], ["C", 0.5, 0.5, 0.3987], ["C", 0.6667, 0.8333, 0.3987], ["C", 0.5, 1.0, 0.3987], ["C", 0.6667, 0.3333, 0.3987], ["C", 0.8333, 0.6667, 0.3987], ["C", 0.8333, 0.1667, 0.3987], ["Si", 1.0, 0.5, 0.3594], ["Si", 0.1667, 0.8333, 0.3594], ["Si", 0.0, 0.0, 0.3594], ["Si", 0.1667, 0.3333, 0.3594], ["Si", 0.3333, 0.6667, 0.3594], ["Si", 0.3333, 0.1667, 0.3594], ["Si", 0.5, 0.5, 0.3594], ["Si", 0.6667, 0.8333, 0.3594], ["Si", 0.5, 1.0, 0.3594], ["Si", 0.6667, 0.3333, 0.3594], ["Si", 0.8333, 0.6667, 0.3594], ["Si", 0.8333, 0.1667, 0.3594], ["C", 0.1667, 0.6667, 0.3464], ["C", 0.3333, 0.0, 0.3464], ["C", 0.1667, 0.1667, 0.3464], ["C", 0.3333, 0.5, 0.3464], ["C", 0.5, 0.8333, 0.3464], ["C", 0.5, 0.3333, 0.3464], ["C", 0.6667, 0.6667, 0.3464], ["C", 0.8333, 0.0, 0.3464], ["C", 0.6667, 0.1667, 0.3464], ["C", 0.8333, 0.5, 0.3464], ["C", 0.0, 0.8333, 0.3464], ["C", 0.0, 0.3333, 0.3464], ["H", 0.1667, 0.6667, 0.3242], ["H", 0.3333, 0.0, 0.3242], ["H", 0.1667, 0.1667, 0.3242], ["H", 0.3333, 0.5, 0.3242], ["H", 0.5, 0.8333, 0.3242], ["H", 0.5, 0.3333, 0.3242], ["H", 0.6667, 0.6667, 0.3242], ["H", 0.8333, 0.0, 0.3242], ["H", 0.6667, 0.1667, 0.3242], ["H", 0.8333, 0.5, 0.3242], ["H", 0.0, 0.8333, 0.3242], ["H", 0.0, 0.3333, 0.3242], ["Si", 0.998, 0.4998, 0.01], ["Si", 0.1688, 0.8317, 0.9998], ["Si", 0.0003, 0.0028, 0.998], ["Si", 0.1708, 0.3351, 0.9989], ["Si", 0.3356, 0.6646, 0.0001], ["Si", 0.3353, 0.1656, 0.9982], ["Si", 0.5014, 0.4968, 0.9992], ["Si", 0.6686, 0.8322, 0.9994], ["Si", 0.496, 0.9934, 0.9995], ["Si", 0.6639, 0.3296, 0.9994], ["Si", 0.8362, 0.6681, 0.9987], ["Si", 0.8321, 0.1709, 0.9989], ["C", 0.1684, 0.6658, 0.0138], ["C", 0.3327, 0.9984, 0.0128], ["C", 0.1678, 0.1673, 0.0116], ["C", 0.3352, 0.4993, 0.0128], ["C", 0.5005, 0.8305, 0.013], ["C", 0.4999, 0.3313, 0.013], ["C", 0.6687, 0.6654, 0.0124], ["C", 0.8343, 0.0028, 0.012], ["C", 0.664, 0.1636, 0.0125], ["C", 0.8307, 0.4991, 0.0134], ["C", 0.0022, 0.8351, 0.0118], ["C", 0.0019, 0.3336, 0.0131], ["Si", 0.168, 0.6674, 0.0534], ["Si", 0.3331, 0.0006, 0.0518], ["Si", 0.1674, 0.1668, 0.0513], ["Si", 0.3344, 0.4997, 0.0519], ["Si", 0.5006, 0.8327, 0.0519], ["Si", 0.4993, 0.3323, 0.0517], ["Si", 0.6671, 0.6667, 0.0515], ["Si", 0.833, 0.0002, 0.0514], ["Si", 0.665, 0.1649, 0.0516], ["Si", 0.8314, 0.4998, 0.0531], ["Si", 0.0004, 0.8347, 0.0514], ["Si", 0.0005, 0.3322, 0.0531], ["C", 0.1667, 0.5, 0.0652], ["C", 0.3333, 0.8333, 0.0652], ["C", 0.1667, 1.0, 0.0652], ["C", 0.3333, 0.3333, 0.0652], ["C", 0.5, 0.6667, 0.0652], ["C", 0.5, 0.1667, 0.0652], ["C", 0.6667, 0.5, 0.0652], ["C", 0.8333, 0.8333, 0.0652], ["C", 0.6667, 1.0, 0.0652], ["C", 0.8333, 0.3333, 0.0652], ["C", 0.0, 0.6667, 0.0652], ["C", 0.0, 0.1667, 0.0652], ["Si", 0.1667, 0.5, 0.1044], ["Si", 0.3333, 0.8333, 0.1044], ["Si", 0.1667, 1.0, 0.1044], ["Si", 0.3333, 0.3333, 0.1044], ["Si", 0.5, 0.6667, 0.1044], ["Si", 0.5, 0.1667, 0.1044], ["Si", 0.6667, 0.5, 0.1044], ["Si", 0.8333, 0.8333, 0.1044], ["Si", 0.6667, 1.0, 0.1044], ["Si", 0.8333, 0.3333, 0.1044], ["Si", 0.0, 0.6667, 0.1044], ["Si", 0.0, 0.1667, 0.1044], ["C", 0.1667, 0.6667, 0.1175], ["C", 0.3333, 0.0, 0.1175], ["C", 0.1667, 0.1667, 0.1175], ["C", 0.3333, 0.5, 0.1175], ["C", 0.5, 0.8333, 0.1175], ["C", 0.5, 0.3333, 0.1175], ["C", 0.6667, 0.6667, 0.1175], ["C", 0.8333, 0.0, 0.1175], ["C", 0.6667, 0.1667, 0.1175], ["C", 0.8333, 0.5, 0.1175], ["C", 0.0, 0.8333, 0.1175], ["C", 0.0, 0.3333, 0.1175], ["Si", 0.1667, 0.6667, 0.1567], ["Si", 0.3333, 0.0, 0.1567], ["Si", 0.1667, 0.1667, 0.1567], ["Si", 0.3333, 0.5, 0.1567], ["Si", 0.5, 0.8333, 0.1567], ["Si", 0.5, 0.3333, 0.1567], ["Si", 0.6667, 0.6667, 0.1567], ["Si", 0.8333, 0.0, 0.1567], ["Si", 0.6667, 0.1667, 0.1567], ["Si", 0.8333, 0.5, 0.1567], ["Si", 0.0, 0.8333, 0.1567], ["Si", 0.0, 0.3333, 0.1567], ["C", 1.0, 0.5, 0.1696], ["C", 0.1667, 0.8333, 0.1696], ["C", 0.0, 0.0, 0.1696], ["C", 0.1667, 0.3333, 0.1696], ["C", 0.3333, 0.6667, 0.1696], ["C", 0.3333, 0.1667, 0.1696], ["C", 0.5, 0.5, 0.1696], ["C", 0.6667, 0.8333, 0.1696], ["C", 0.5, 1.0, 0.1696], ["C", 0.6667, 0.3333, 0.1696], ["C", 0.8333, 0.6667, 0.1696], ["C", 0.8333, 0.1667, 0.1696], ["Si", 1.0, 0.5, 0.2089], ["Si", 0.1667, 0.8333, 0.2089], ["Si", 0.0, 0.0, 0.2089], ["Si", 0.1667, 0.3333, 0.2089], ["Si", 0.3333, 0.6667, 0.2089], ["Si", 0.3333, 0.1667, 0.2089], ["Si", 0.5, 0.5, 0.2089], ["Si", 0.6667, 0.8333, 0.2089], ["Si", 0.5, 1.0, 0.2089], ["Si", 0.6667, 0.3333, 0.2089], ["Si", 0.8333, 0.6667, 0.2089], ["Si", 0.8333, 0.1667, 0.2089], ["C", 0.1667, 0.6667, 0.2219], ["C", 0.3333, 0.0, 0.2219], ["C", 0.1667, 0.1667, 0.2219], ["C", 0.3333, 0.5, 0.2219], ["C", 0.5, 0.8333, 0.2219], ["C", 0.5, 0.3333, 0.2219], ["C", 0.6667, 0.6667, 0.2219], ["C", 0.8333, 0.0, 0.2219], ["C", 0.6667, 0.1667, 0.2219], ["C", 0.8333, 0.5, 0.2219], ["C", 0.0, 0.8333, 0.2219], ["C", 0.0, 0.3333, 0.2219], ["H", 0.1667, 0.6667, 0.2441], ["H", 0.3333, 0.0, 0.2441], ["H", 0.1667, 0.1667, 0.2441], ["H", 0.3333, 0.5, 0.2441], ["H", 0.5, 0.8333, 0.2441], ["H", 0.5, 0.3333, 0.2441], ["H", 0.6667, 0.6667, 0.2441], ["H", 0.8333, 0.0, 0.2441], ["H", 0.6667, 0.1667, 0.2441], ["H", 0.8333, 0.5, 0.2441], ["H", 0.0, 0.8333, 0.2441], ["H", 0.0, 0.3333, 0.2441], ["Ti", 0.6089, 0.5262, 0.6915], ["Ca", 0.6871, 0.4969, 0.9354], ["O", 0.6378, 0.3151, 0.9041], ["O", 0.5321, 0.5728, 0.7705], ["Ca", 0.8038, 0.1377, 0.8229], ["Ca", 0.7108, 0.6058, 0.8734], ["O", 0.349, 0.9961, 0.8011], ["O", 0.3416, 0.1666, 0.9645], ["Ca", 0.9723, 0.2418, 0.6244], ["Ti", 0.3564, 0.8644, 0.8239], ["O", 0.5052, 0.5057, 0.9086], ["O", 0.9103, 0.3271, 0.7093], ["Ca", 0.3424, 0.4806, 0.6278], ["O", 0.2242, 0.8655, 0.6781], ["Ca", 0.5999, 0.8836, 0.8766], ["O", 0.8027, 0.3425, 0.833], ["O", 0.2647, 0.8095, 0.7457], ["Ca", 0.6851, 0.4332, 0.8119], ["Ca", 0.0244, 0.8419, 0.9404], ["O", 0.027, 0.8444, 0.7756], ["O", 0.4902, 0.5394, 0.6672], ["O", 0.7638, 0.1665, 0.772], ["O", 0.7236, 0.476, 0.6735], ["Ca", 0.4891, 0.1883, 0.6268], ["O", 0.3395, 0.1713, 0.6642], ["O", 0.4947, 0.3437, 0.8416], ["Ca", 0.7898, 0.7233, 0.7541], ["O", 0.5479, 0.6759, 0.8588], ["O", 0.9074, 0.8484, 0.6605], ["O", 0.1067, 0.0534, 0.842], ["O", 0.7302, 0.6926, 0.7094], ["Ca", 0.6188, 0.9631, 0.6326], ["O", 0.4761, 0.3971, 0.7185], ["Ca", 0.3822, 0.4437, 0.8708], ["O", 0.3885, 0.7369, 0.805], ["O", 0.6147, 0.937, 0.6797], ["Ca", 0.4011, 0.8225, 0.7024], ["O", 0.7535, 0.923, 0.7961], ["O", 0.6741, 0.8442, 0.6028], ["O", 0.3114, 0.159, 0.6021], ["Ca", 0.3067, 0.3088, 0.9364], ["O", 0.3392, 0.6652, 0.6046], ["Ca", 0.0033, 0.8316, 0.8233], ["O", 0.167, 0.2566, 0.8903], ["Ca", 0.8178, 0.0207, 0.9418], ["O", 0.4786, 0.9738, 0.966], ["Ca", 0.86, 0.3902, 0.7507], ["Ti", 0.0717, 0.4476, 0.6885], ["Ca", 0.2784, 0.3202, 0.6902], ["O", 0.552, 0.8828, 0.7483], ["O", 0.1696, 0.7534, 0.8398], ["O", 0.865, 0.9692, 0.7409], ["Ca", 0.1337, 0.7707, 0.8869], ["O", 0.847, 0.1979, 0.9656], ["O", 0.8477, 0.6622, 0.9653], ["Ca", 0.1697, 0.6817, 0.627], ["O", 0.1695, 0.3364, 0.6012], ["O", 0.4955, 0.0092, 0.6029], ["Ca", 0.0999, 0.0643, 0.7543], ["O", 0.8488, 0.654, 0.6035], ["O", 0.497, 0.4906, 0.9656], ["O", 0.5109, 0.9812, 0.8466], ["O", 0.001, 0.479, 0.6033], ["O", 0.0332, 0.5597, 0.6656], ["Ca", 0.5212, 0.155, 0.938], ["Ca", 0.0863, 0.4893, 0.9497], ["O", 0.1792, 0.088, 0.7125], ["Ti", 0.0841, 0.7207, 0.7601], ["O", 0.9941, 0.0035, 0.964], ["O", 0.1737, 0.8074, 0.9665], ["O", 0.7803, 0.6561, 0.8256], ["Ti", 0.7341, 0.9886, 0.763], ["O", 0.6715, 0.8318, 0.9657], ["Ca", 0.1147, 0.9858, 0.6303], ["O", 0.6699, 0.3351, 0.9662], ["Ca", 0.3109, 0.1768, 0.8174], ["O", 0.9829, 0.0322, 0.6024], ["Ca", 0.4618, 0.0384, 0.7583], ["O", 0.3179, 0.2485, 0.7718], ["O", 0.6644, 0.3338, 0.601], ["Ca", 0.8066, 0.9171, 0.6929], ["O", 0.1671, 0.3477, 0.9651], ["Ca", 0.7132, 0.6982, 0.6292], ["O", 0.4638, 0.0742, 0.711], ["O", 0.1197, 0.3441, 0.664], ["Ca", 0.9589, 0.7046, 0.6871], ["Ca", 0.6036, 0.2283, 0.8642], ["O", 0.9118, 0.723, 0.8992], ["O", 0.8449, 0.0594, 0.8673], ["Ca", 0.8257, 0.4505, 0.6321], ["Ca", 0.693, 0.1819, 0.6872], ["O", 0.9413, 0.6351, 0.7349], ["Ti", 0.3316, 0.8274, 0.9375], ["O", 0.321, 0.6614, 0.9661], ["O", 0.6355, 0.3702, 0.7654], ["Ti", 0.4841, 0.3942, 0.7567], ["O", 0.5033, 0.8624, 0.9183], ["O", 0.0624, 0.2954, 0.8355], ["O", 0.7566, 0.2047, 0.6438], ["O", 0.5208, 0.511, 0.6031], ["Ca", 0.044, 0.4954, 0.8262], ["Ca", 0.4995, 0.6651, 0.9391], ["Ti", 0.3, 0.046, 0.6924], ["O", 0.0506, 0.56, 0.7802], ["O", 0.285, 0.9424, 0.9174], ["O", 0.1639, 0.8461, 0.6032], ["Ca", 0.5939, 0.7044, 0.8149], ["Ca", 0.3576, 0.661, 0.7608], ["O", 0.2341, 0.5465, 0.7102], ["Ti", 0.0439, 0.1619, 0.8617], ["O", 0.1943, 0.6568, 0.9181]]}, "definitions": "The barrier for holes is the channel's valence edge less the insulator's, and that for electrons is the insulator's conduction edge less the channel's. By our own rule, the glass's valence edge passes over one filled level for every 20 anions, which in oxides usually puts it 0.2 to 0.7 eV under the highest, and with nitrogen can put it further. Its conduction edge passes over up to as many empty levels that are spread over fewer than ten atoms.", "run_times": ["r²SCAN and HSE06 on the channel's crystal (8 atoms): 8 s on 16 vCPUs (Intel Xeon).", "melt, quench and vibrations of the glass with PET-MAD, 6 runs (110 atoms): 1,774 to 5,575 s each on 4 vCPUs (AMD EPYC).", "r²SCAN relaxation of the glass in the DFT code, 6 runs (110 atoms): 183 to 879 s each on 16 vCPUs (Intel Xeon).", "levels of the glass in the DFT code, once with HSE06 and twice with dielectric-dependent PBE0, 6 runs (110 atoms): 366 to 695 s each on 16 vCPUs (AMD EPYC, Intel Xeon).", "melt and quench of the insulator on the channel with PET-MAD, 10 runs (279 atoms): 782 to 3,190 s each on 16 vCPUs (AMD EPYC, Intel Xeon).", "r²SCAN relaxation of the stack in the DFT code, 10 runs (375 atoms): 190 to 573 s each on 16 vCPUs (AMD EPYC, Intel Xeon)."]}